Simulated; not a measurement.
{"formula": "RbInS2", "space_group": "C2/c", "property": "surface energy and band edges", "of": {"face": "(1 1 0)", "termination": "2 S, with In at 0.26 Å beneath it as cut"}, "method": {"name": "r²SCAN+rVV10 on a slab, with HSE06 for the band edges that are marked so", "program": "our DFT code", "known_error": "In our tests on ten faces, ionisation energies were on average 0.4 eV off in HSE06 and 0.8 in r²SCAN, and up to 1.1 and 1.7 too low (MgO), and seven faces' affinities 0.3 and 0.4 eV off on average, and up to 0.9 and 1.2; the surface energy is untested."}, "notes": ["The band edges are the crystal's own, and leave out the face's states in the gap.", "The cut breaks 14.9 Rb–S (3.32 to 4.02 Å) and 1.7 In–S (2.47 Å) bonds per nm², for the two new faces together.", "The slab is bare and stoichiometric. A learned potential (PET-OMat) chose its cut and starting positions, from which r²SCAN+rVV10 relaxed it, with its middle held. A reconstruction may have been missed.", "The remaining notes are on the crystal's structure and ground state.", "The gap in r²SCAN+rVV10 is typically 20 to 30% too narrow, by our tests."], "caution": "The crystal's structure or ground state is in some doubt; see the notes after the results.", "structure": {"cell": {"a": 11.079, "b": 11.079, "c": 15.595, "beta": 100.26}, "sites": [["Rb", "8f", 0.035, 0.1876, 0.3874], ["Rb", "8f", 0.2156, 0.4384, 0.1133], ["In", "8f", 0.1017, 0.1882, 0.6594], ["In", "8f", 0.1469, 0.4367, 0.8408], ["S", "4e", 0, 0.428, 0.25], ["S", "4e", 0, 0.9471, 0.25], ["S", "8f", 0.0467, 0.3129, 0.9391], ["S", "8f", 0.2031, 0.0627, 0.5623], ["S", "8f", 0.2404, 0.1878, 0.2495]], "relaxed_in": "r²SCAN+rVV10", "starting_structure": "a measured one from the Crystallography Open Database", "slab": {"atoms": 96, "thickness_A": 23.3, "surface_cell": {"a": 7.83, "b": 15.59, "gamma": 82.8}}}, "values": {"surface_energy_J_per_m2": 0.5, "ionisation_energy_eV": 5.69, "electron_affinity_eV": 3.0, "ionisation_energy_hse06_eV": 6.07, "electron_affinity_hse06_eV": 2.79, "gap_at_face_eV": 1.9, "filled_surface_states_above_valence_top_eV": 0.79, "tensile_surface_stress_averaged_over_directions_N_per_m": -0.2, "outer_atoms_move_out_from_slab_middle_A": {"S": 0.03}}, "ground_state": {"method": "r²SCAN+rVV10", "program": "our DFT code", "energy_above_hull_meV_per_atom": 0, "magnetic_order": "none"}, "notes_on_the_results": {"notes": ["Another cut of this face gives 0.47 J/m².", "The remaining notes are on the crystal's structure and ground state.", "Only estimates put some other structures of this formula higher, so one may still be lower. They rest partly on a stored DFT result in ABINIT's r²SCAN, shifted by a fit to the scale of our DFT code's r²SCAN+rVV10, and partly on structures that a learned potential relaxed, and DFT didn't."]}, "run_times": {"this_property": ["The learned potential PET-OMat, first guess at the structure, which DFT may not use (32 atoms): 8 s on 4 vCPUs (Intel Xeon).", "The learned potential PET-OMat, screening and relaxations of candidate slabs, 4 runs: from 3.4 min (at most 128 atoms, 1 face) to 15 min (at most 128 atoms, 14 faces) on 16 vCPUs (AMD EPYC), summing to 26 min.", "Our DFT code, r²SCAN+rVV10 relaxation in a fixed cell, 8 runs (cell with vacuum): from 52 s (32 atoms, 9 k-points, 6 steps) to 2.2 min (96 atoms, 6 k-points, 6 steps) on 16 vCPUs (Intel Xeon), summing to 12 min.", "Our DFT code, r²SCAN+rVV10 single point, 15 runs: from 11 s (32 atoms, 18 k-points) to 1.9 min (96 atoms, 6 k-points, cell with vacuum) on 16 vCPUs (Intel Xeon), summing to 11 min.", "Our DFT code, r²SCAN+rVV10 single point with band energies, 6 runs: from 11 s (32 atoms, 12 k-points, bands at 1 k-point) to 4.2 min (96 atoms, 6 k-points, bands at 17 k-points, cell with vacuum) on 16 vCPUs (Intel Xeon), summing to 13 min.", "Our DFT code, HSE06 single point with band energies (32 atoms, 9 k-points, bands at 1 k-point): 25 s on 32 vCPUs (Intel Xeon).", "Our DFT code, HSE06 single point, 4 runs (cell with vacuum): from 63 s (32 atoms, 4 k-points) to 3.8 min (64 atoms, 2 k-points) on 16 vCPUs (Intel Xeon), summing to 9.2 min.", "Together these used 19 vCPU-hours.", "These runs were for 4 cuts of its faces together."]}}